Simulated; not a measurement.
{"formula": "TaVMn2Fe2Ge2", "space_group": "P-4m2", "property": "magnetic ground state among collinear orders", "method": {"name": "r²SCAN", "program": "dft", "known_error": "On metals of V to Ni other than oxides and halides in our tests, it told rightly whether a magnet has a net moment or is an antiferromagnet in 82 of 96, made strong magnets' net moments 14% too large on average, and gave moments to 13 of 22 that have no magnetic order. Its competing phases and elements may have used any of our builds. Put on one zero, their energies agreed within 0.13 meV per atom in nine of ten, but about one magnetic run in fifty ended in another state."}, "notes": ["The moments are spins alone, and a site's is that within a sphere whose radius is about 0.4 of its atom's shortest bond.", "The values with spin–orbit coupling rest on a further run, with no atom moved and the spins started along c. All the others leave it out.", "Moments that are too large can reverse the polarisation's sign, as they do in iron.", "r²SCAN puts the magnetic metals Cr, Fe and Co too low in energy beside many of their compounds, so one that has been made can seem unstable, most of all where that element is among its competing phases.", "In our tests r²SCAN made most magnetic metals' net moments too large, a few by over half. A weak moment can be several times too large, and even a large one may not be real."], "caution": "Some of these results are doubtful; see the notes after them.", "values": {"magnetic_order": "ferrimagnetic", "kind_of_order_is_decided_in_this_method": false, "net_moment_μB_per_formula_unit": 8.38, "magnetisation_T": 0.89, "site_moments_μB": {"Ta": -0.47, "V": -1.7, "Mn": 3.13, "Fe": 2.54}, "spin_polarisation_at_fermi_level_percent": -21, "with_spin_orbit": {"sizes_of_spin_moments_μB": {"Ta": 0.46, "V": 1.7, "Mn": 3.13, "Fe": 2.54}, "net_spin_moment_μB_per_formula_unit": 8.37}, "without_it_on_the_same_k_points": {"sizes_of_spin_moments_μB": {"Ta": 0.47, "V": 1.7, "Mn": 3.13, "Fe": 2.54}, "net_spin_moment_μB_per_formula_unit": 8.37}, "list_of_orders": [{"order": "the ground state's order (spins opposed in all of the Mn–V pairs at 2.64 Å, all of the Fe–V pairs at 2.65 Å, none of the Fe–Mn pairs at 2.67 Å, none at 3.70 Å and none at 3.98 Å)", "energy_meV_per_magnetic_atom": 0}, {"order": "spins opposed in all of the Mn–V pairs at 2.64 Å, all of the Fe–V pairs at 2.65 Å, none of the Fe–Mn pairs at 2.67 Å, none at 3.70 Å and all at 3.98 Å", "energy_meV_per_magnetic_atom": 11.5}, {"order": "spins opposed in none of the Fe–Mn pairs at 2.67 Å, all at 3.70 Å and all at 3.98 Å (no moment on V)", "energy_meV_per_magnetic_atom": 97}, {"order": "Mn opposed to V and Fe (spins opposed in all of the Mn–V pairs at 2.64 Å, none of the Fe–V pairs at 2.65 Å, all of the Fe–Mn pairs at 2.67 Å, all at 3.70 Å and all at 3.98 Å) (1.1 μB on V)", "energy_meV_per_magnetic_atom": 216}]}, "structure": {"cell": {"a": 3.78, "c": 7.684}, "sites": [["Ta", "1a", 0, 0, 0], ["V", "1c", 0.5, 0.5, 0.5], ["Mn", "2g", 0, 0.5, 0.2602], ["Fe", "2g", 0, 0.5, 0.7416], ["Ge", "1b", 0.5, 0.5, 0], ["Ge", "1d", 0, 0, 0.5]], "relaxed_in": "r²SCAN", "starting_structure": "a calculated one from the Open Quantum Materials Database"}, "ground_state": {"method": "r²SCAN", "program": "dft", "energy_above_hull_meV_per_atom": 141}, "notes_on_the_results": {"notes": ["By their coarse meshes of k-points, the list's energies can be several meV off.", "The polarisation is averaged over about 0.1 eV, and is negative since it favours the minority spin.", "The crystal's relaxation moved far from the starting structure.", "The magnetic order is undecided, since the lowest states are too close to rank with confidence. One of them has opposed spins and no net moment, and the values are for another. Spins are opposed in all of the Mn–V pairs at 2.64 Å and in all of the Fe–V pairs at 2.65 Å.", "This is the lowest state found from 24 collinear starts. The list's distances and energies, per V or Mn or Fe atom, are from rougher runs with fewer k-points, on the structure relaxed from parallel spins. Some spins of a parallel start turned over by themselves, so there is no relaxed parallel state to compare with. The list leaves out further states, from +125 up."]}}